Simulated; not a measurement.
{"defect": "interstitial O", "place": "5.3 Å into the amorphous HfO₂ from interface 1, amorphous HfO₂ under amorphous SiO₂", "stack": "amorphous HfO₂ on amorphous SiO₂", "series": ["interstitial O beside site 189 in a stack of amorphous HfO₂ on amorphous SiO₂, and in stacks of the same bonding, by the share of Zr among Hf and Zr"], "model": "The clean cell has 225 atoms and is 11.0 × 11.0 Å in the plane. It repeats 12 Å of amorphous HfO₂ and 12 Å of amorphous SiO₂, with no vacuum. The periodic stack has 12 Å of amorphous HfO₂ and 12 Å of amorphous SiO₂, with two abrupt interfaces and no hydrogen. Both glasses were melted and quenched together, with walls to keep their cations from mixing, on the learned potential NEP89, and then annealed on the learned potential PET-MAD, while a restraint kept the layers from polarising along the normal. This one was chosen from 12 that r²SCAN relaxed, by their energies, gaps, built-in fields and odd coordinations. r²SCAN aged it by keeping whichever of 441 local disturbances lowered it, and relaxed its atoms and its period at a fixed area. It is one model of many possible local structures.", "method": "Plane-wave PAW DFT in our DFT code, with waves that fade out about a cutoff of 510 eV and end at 561, the one k-point (¼, ¼, ¼) and 0.01 eV of Gaussian smearing. The meta-GGA r²SCAN and the screened hybrid HSE06 each relaxed all the atoms, at a fixed lattice. The learned potential PET-MAD, which knows no charge, relaxed 159 starts near this site and proposed 32 forms. Rough neutral single points, and then the relaxed states' orbitals, suggested which charges could be stable with the Fermi level between about -0.2 and 5.8 eV on HSE06's scale below. No charge past ±4 was tried, nor past ±2 in a cell that differs from the clean one only by an O atom or an added H. r²SCAN relaxed the likeliest forms, and some that were built by rule, with the charge +2, +1, 0, −1 or −2. In each charge that it held, it also relaxed any new form among the lowest two that another learned potential found from those forms and 32 or more distortions. That search had two rounds, whose starts and forms are counted together, repeats included. The second had more and other distortions, and handed up to twice as many forms to r²SCAN. HSE06 relaxed the lowest of them and further starts, with the charge +2, +1, 0, −1 or −2. Each charge's lowest state was then solved again, in every functional, with a free spin and a search for lower electronic states. A charge counts only if it stays at the defect. Its periodic images are removed by this study's own solution of Komsa and Pasquarello's model, with a Gaussian charge and a fitted dipole between layers of calculated permittivity, lined up at the far atoms. As a check, HSE06 relaxed each state again in a cell of twice the area, without that search. A layer's band edges are calculated apart, in the same functional on a k-mesh, and lined up by the potential at its inner atoms. They are the bulk material's, and lack a thin layer's confinement, though a monolayer's are those of the lone sheet. A crystal's have r²SCAN's shift from spin–orbit coupling, which nothing else has, and a glass's lie in the tails of its bands. No energy has vibrations or temperature.", "known_errors": "Against 10 measured levels of dangling bonds at Si and SiC under SiO₂, HSE06 was 0.58 eV off on average (28% of the gap). That failed our check, as it did no better between like cases than predicting no change. On Si its +1/0 levels were on average 0.31 eV too low (28%), and its 0/−1 levels 0.13 eV too high (12%). On SiC those of a C adatom over a second-layer C, which may not be the measured centre, were 2.01 eV too high (62%). Against 46 measured levels of main-group defects in bulk crystals, placed in the middle of such stacks' channels, HSE06 gave a value for 43, and was 0.13 eV off on average (7% of the gap). That missed our marks, but beat predicting no change between like cases. Against 24 measured levels of transition metals placed likewise, HSE06 was 0.18 eV off on average (13% of the gap). That passed our check. Against 9 measured levels in insulators, which are less surely assigned, HSE06 gave a value for 7, and was 0.54 eV off on average (8% of the insulator's calculated gap), mostly too low. That missed our marks, but beat predicting no change between like cases. Against 36 measured valence offsets at insulators, HSE06 was 0.73 eV off on average (36% of their size), mostly too low. That missed our marks, but beat predicting no change between like cases. HSE06's isotropic hyperfine couplings were a median of 22% from 9 measured ones. That missed our marks, but beat predicting no change between like cases. This stack's HSE06 barrier for holes from amorphous HfO₂ into amorphous SiO₂, as a mean over its interfaces, is 0.37 eV (36%) under the median of 2 laboratories' measurements. A 4×4 k-mesh moved r²SCAN's formation energies of seven defects by up to 0.03 eV (about 1%) in a stack on Si that is 12 Å wide, and a Si vacancy's by 0.18 eV (about 5%) in one of 11 Å. The search for forms had one round unless the method says two, and it can miss a lower one, above all in a glass. After one round, a harder search put some charge over 0.1 eV lower in r²SCAN in 18 of 70 random defects, by 0.55 eV on average (19% of those formation energies) and up to 1.3. After two, a third round did so in 8 of 50 others, by 0.47 eV on average (23% of those formation energies) and up to 1.0. A state with fewer than two unpaired electrons had our DFT code's light search for lower electronic states, and its standard one lowered none of 180 such states. In 139 defects, VASP's r²SCAN levels on the same structures differed by 0.02 eV on average (0.8% of the first layer's HSE06 gap).", "notes": ["In HSE06's charge 0 and −2 the added atom has pushed one of the stack's own over 2 Å away. The place given is the added atom's, and the trap may lie several Å from it.", "A cell of twice the area moves HSE06's energy of charge 0 by -0.17 eV, so the values aren't converged to better than that.", "In a cell of twice the area, charge 0 relaxed to other bonds, which is part of its change there.", "A level within about 1 eV of an edge of amorphous HfO₂ may be that of a carrier which the glass traps by itself, beside the defect.", "In the cell of twice the area, the stack rearranged far from the defect in charge +2 and −1, so that gives no check."], "conventions": "Edges, levels and orbitals count from each functional's own valence edge of amorphous HfO₂, where that layer comes nearest to the defect. A formation energy has the Fermi level there, and exchanges atoms with O₂ molecules. Atoms keep their numbers in the clean stack. The near atoms' places count from the defect's centre, with z across the layers. Each is at its periodic image nearest that, so a bond may cross the cell's edge. An IAO charge is an atom's charge in our DFT code's intrinsic atomic orbitals. A distortion includes any shift of whole layers against each other, which so small a cell can exaggerate.", "band_edges_eV": {"HSE06": {"amorphous HfO₂": {"valence": 0.0, "conduction": 5.55}, "amorphous SiO₂": {"valence": -0.74, "conduction": 6.73}}, "HISS": {"amorphous HfO₂": {"valence": 0.0, "conduction": 6.36}, "amorphous SiO₂": {"valence": -0.85, "conduction": 7.69}}, "TASK": {"amorphous HfO₂": {"valence": 0.0, "conduction": 5.32}, "amorphous SiO₂": {"valence": -0.76, "conduction": 7.74}}, "r²SCAN": {"amorphous HfO₂": {"valence": 0.0, "conduction": 4.44}, "amorphous SiO₂": {"valence": -0.67, "conduction": 5.7}}}, "lowest held charges as the Fermi level rises through the gap of amorphous HfO₂": {"HSE06": ["+2", "0", "−2"], "HISS": ["+2", "0", "−2"], "TASK": ["+2", "+1", "0", "−2"], "r²SCAN": ["+2", "0", "−2"]}, "charge_transition_levels": [{"charges": "+2/+1", "eV": {"HSE06": 1.45, "HISS": 1.97, "TASK": 0.24, "r²SCAN": 0.52}, "against amorphous HfO₂": {"in the gap": ["HSE06", "HISS", "TASK", "r²SCAN"]}, "in_HSE06": {"both_charges_can_be_the_lowest": false, "note": "The two charges differ in their bonds, so the distortion and any relaxation energy include that rebonding, which may have a barrier.", "from the edges of amorphous HfO₂, eV": {"over_valence": 1.45, "under_conduction": 4.1}, "from the edges of amorphous SiO₂, eV": {"over_valence": 2.19, "under_conduction": 5.28}}}, {"charges": "+2/0", "eV": {"HSE06": 1.19, "HISS": 1.69, "TASK": 0.29, "r²SCAN": 0.36}, "against amorphous HfO₂": {"in the gap": ["HSE06", "HISS", "TASK", "r²SCAN"]}, "in_HSE06": {"both_charges_can_be_the_lowest": true, "note": "The two charges differ in their bonds, so the distortion and any relaxation energy include that rebonding, which may have a barrier.", "from the edges of amorphous HfO₂, eV": {"over_valence": 1.19, "under_conduction": 4.36}, "from the edges of amorphous SiO₂, eV": {"over_valence": 1.94, "under_conduction": 5.53}}}, {"charges": "+1/0", "eV": {"HSE06": 0.94, "HISS": 1.41, "TASK": 0.34, "r²SCAN": 0.2}, "against amorphous HfO₂": {"in the gap": ["HSE06", "HISS", "TASK", "r²SCAN"]}, "in_HSE06": {"both_charges_can_be_the_lowest": false, "mass_weighted_distortion_angstrom_root_u": 19.8, "note": "The two charges differ in their bonds, so the distortion and any relaxation energy include that rebonding, which may have a barrier.", "from the edges of amorphous HfO₂, eV": {"over_valence": 0.94, "under_conduction": 4.62}, "from the edges of amorphous SiO₂, eV": {"over_valence": 1.68, "under_conduction": 5.79}, "at the fixed atoms of charge +1": {"vertical_level_eV": 2.7, "relaxation_energy_eV": 1.76}, "at the fixed atoms of charge 0": {"vertical_level_eV": -0.12, "relaxation_energy_eV": 1.06}, "eV in a cell of twice the area": 0.77}}, {"charges": "0/−1", "eV": {"HSE06": 2.32, "HISS": 2.94, "TASK": 1.52, "r²SCAN": 1.37}, "against amorphous HfO₂": {"in the gap": ["HSE06", "HISS", "TASK", "r²SCAN"]}, "in_HSE06": {"both_charges_can_be_the_lowest": false, "note": "The two charges differ in their bonds, so the distortion and any relaxation energy include that rebonding, which may have a barrier.", "from the edges of amorphous HfO₂, eV": {"over_valence": 2.32, "under_conduction": 3.23}, "from the edges of amorphous SiO₂, eV": {"over_valence": 3.07, "under_conduction": 4.41}}}, {"charges": "0/−2", "eV": {"HSE06": 1.8, "HISS": 2.33, "TASK": 1.05, "r²SCAN": 0.98}, "against amorphous HfO₂": {"in the gap": ["HSE06", "HISS", "TASK", "r²SCAN"]}, "in_HSE06": {"both_charges_can_be_the_lowest": true, "mass_weighted_distortion_angstrom_root_u": 14.5, "note": "The two charges differ in their bonds, so the distortion and any relaxation energy include that rebonding, which may have a barrier.", "from the edges of amorphous HfO₂, eV": {"over_valence": 1.8, "under_conduction": 3.76}, "from the edges of amorphous SiO₂, eV": {"over_valence": 2.54, "under_conduction": 4.93}, "eV in a cell of twice the area": 1.95}}, {"charges": "−1/−2", "eV": {"HSE06": 1.27, "HISS": 1.71, "TASK": 0.57, "r²SCAN": 0.6}, "against amorphous HfO₂": {"in the gap": ["HSE06", "HISS", "TASK", "r²SCAN"]}, "in_HSE06": {"both_charges_can_be_the_lowest": false, "note": "The two charges differ in their bonds, so the distortion and any relaxation energy include that rebonding, which may have a barrier.", "from the edges of amorphous HfO₂, eV": {"over_valence": 1.27, "under_conduction": 4.29}, "from the edges of amorphous SiO₂, eV": {"over_valence": 2.01, "under_conduction": 5.46}, "at the fixed atoms of charge −1": {"vertical_level_eV": 3.17, "relaxation_energy_eV": 1.9}, "at the fixed atoms of charge −2": {"vertical_level_eV": 0.04, "relaxation_energy_eV": 1.23}}}], "U = E(q+1) + E(q−1) − 2E(q), in eV, by q": {"+1": {"HSE06": -0.51, "HISS": -0.56, "TASK": 0.1, "r²SCAN": -0.32}, "0": {"HSE06": 1.39, "HISS": 1.54, "TASK": 1.18, "r²SCAN": 1.16}, "−1": {"HSE06": -1.05, "HISS": -1.23, "TASK": -0.95, "r²SCAN": -0.77}}, "charge_states": [{"charge": "+2", "formation_energy_eV": {"HSE06": -1.31, "HISS": -2.31, "r²SCAN": 0.17}, "in_HSE06": {"net_spin_moment_mu_B": 0, "atoms": [{"atom": "O226", "bonds_angstrom": {"O181": 1.388, "O119": 1.436}, "bond_angles_degrees": [109.7], "iao_charge": 0.0}, {"atom": "Hf18", "bonds_angstrom": {"O84": 2.026, "O55": 2.04, "O73": 2.043, "O86": 2.092, "O171": 2.143, "O119": 2.296}, "iao_charge": 1.59, "iao_charge_in_the_clean_stack": 1.58}, {"atom": "O181", "bonds_angstrom": {"O226": 1.388, "Hf11": 2.179, "Hf37": 2.251}, "bond_angles_degrees": [96.2, 113.5, 149.8], "iao_charge": -0.39, "iao_charge_in_the_clean_stack": -0.73}, {"atom": "Hf30", "bonds_angstrom": {"O97": 2.014, "O86": 2.066, "O64": 2.068, "O109": 2.095, "O101": 2.112, "O82": 2.167}, "iao_charge": 1.55, "iao_charge_in_the_clean_stack": 1.56}, {"atom": "O84", "bonds_angstrom": {"Hf18": 2.026, "Hf11": 2.049, "Hf39": 2.262}, "bond_angles_degrees": [105.8, 123.0, 130.7], "iao_charge": -0.78, "iao_charge_in_the_clean_stack": -0.79}], "new_bonds_angstrom": {"Hf22–O216": 2.22, "Hf37–O186": 2.43, "O119–O226": 1.44, "O181–O226": 1.39}, "broken_bonds_angstrom": {"Hf18–O181": 3.07, "Hf30–O84": 2.98}, "largest_move_of_a_host_atom_angstrom": {"within 5 Å": 0.67, "beyond": 0.49}, "localised_orbitals": [{"eV": -0.1, "spin": "both", "filling": 1.0, "share_on_the_near_atoms": 0.85, "largest_shares": {"O226": 0.38, "O119": 0.19, "O181": 0.14}}], "included_correction_for_periodic_images_eV": 0.04, "near_atoms_angstrom": {"O163": [0.26, 0.02, 0.17], "Hf11": [-1.33, -0.41, -1.16], "Hf8": [-0.12, -0.64, 2.05], "Hf9": [1.93, 0.63, -0.79], "O226": [-1.5, 1.85, 0.32], "O181": [-1.34, 1.76, -1.05], "O69": [-2.09, -0.89, 1.11], "O204": [0.33, 0.09, -2.52], "O194": [-0.29, -2.19, -1.43], "O56": [2.3, -1.35, -1.01], "O220": [0.88, -2.41, 1.58], "O100": [1.85, -0.21, 2.44], "O193": [-1.04, 0.93, 2.87], "Hf17": [1.2, -3.0, -0.34], "O184": [1.43, 2.49, -1.56], "O119": [-2.9, 1.94, 0.64], "O84": [-3.27, 0.07, -1.62], "Hf37": [-1.41, 3.76, -2.09], "O64": [4.25, -1.18, 1.17], "Hf18": [-4.41, 1.65, -1.06], "O86": [-4.86, 0.27, 0.44], "O101": [-3.89, -2.58, -1.47], "O73": [-3.35, 3.19, -1.89], "Hf39": [-3.91, -1.41, -3.2], "O97": [4.3, -2.82, -1.13], "O109": [-4.56, -3.01, 1.08], "Hf30": [-5.34, -1.61, -0.27], "O82": [5.3, -0.66, -2.19], "O171": [-5.23, 3.03, 0.36], "O55": [5.49, 2.2, -2.69]}}, "higher_forms_without_the_electronic_search": {"r²SCAN": [{"eV_higher": 0.2, "net_spin_moment_mu_B": 0, "new_bonds_angstrom": {"O119–O226": 1.49, "O189–O226": 1.43}}, {"eV_higher": 0.28, "net_spin_moment_mu_B": 0, "new_bonds_angstrom": {"O181–O226": 1.46, "O189–O226": 1.44}, "broken_bonds_angstrom": {"Hf30–O84": 2.96}}, {"eV_higher": 0.34, "net_spin_moment_mu_B": 0, "new_bonds_angstrom": {"O189–O226": 1.44, "O224–O226": 1.47}}]}}, {"charge": "+1", "formation_energy_eV": {"HSE06": 0.14, "HISS": -0.35, "r²SCAN": 0.69}, "in_HSE06": {"net_spin_moment_mu_B": 1, "atoms": [{"atom": "O226", "bonds_angstrom": {"O224": 1.311, "Hf9": 2.382}, "bond_angles_degrees": [114.2], "iao_charge": -0.07}], "new_bonds_angstrom": {"Hf9–O226": 2.38, "O224–O226": 1.31}, "largest_move_of_a_host_atom_angstrom": {"within 5 Å": 0.33, "beyond": 0.17}, "hirshfeld_spins": {"O226": 0.66, "O224": 0.23}, "hyperfine_couplings_MHz": [{"atom": "O226", "isotope": "O-17", "isotropic": -56.1, "principal_values": [-300.4, 64.7, 67.3]}, {"atom": "O224", "isotope": "O-17", "isotropic": -22.7, "principal_values": [-112.3, 20.3, 24.0]}, {"atom": "Hf7", "isotope": "Hf-177", "isotropic": 7.0, "principal_values": [4.2, 4.5, 12.3]}, {"atom": "O100", "isotope": "O-17", "isotropic": -4.5, "principal_values": [-9.0, -2.3, -2.2]}], "localised_orbitals": [{"eV": 2.09, "spin": "down", "filling": 0.0, "share_on_the_near_atoms": 0.96, "largest_shares": {"O226": 0.62, "O224": 0.22}}], "included_correction_for_periodic_images_eV": 0.02, "near_atoms_angstrom": {"O163": [0.05, 0.02, 0.12], "Hf11": [-1.42, -0.44, -1.29], "Hf9": [1.83, 0.68, -0.68], "Hf8": [-0.19, -0.63, 2.04], "O204": [0.36, 0.03, -2.6], "O69": [-2.17, -0.89, 1.22], "O226": [1.05, 2.24, 0.95], "O194": [-0.31, -2.24, -1.52], "O56": [2.21, -1.33, -0.88], "O181": [-1.81, 1.52, -1.48], "O100": [1.81, -0.15, 2.34], "O220": [0.82, -2.41, 1.59], "O193": [-1.03, 0.95, 2.9], "Hf17": [1.12, -3.01, -0.34], "O184": [1.3, 2.48, -1.64], "O119": [-2.89, 2.08, 0.98], "O84": [-3.48, -0.36, -1.34], "O224": [1.65, 3.4, 0.9]}}, "change of HSE06's formation energy in a cell of twice the area, eV": 0.0, "higher_forms_without_the_electronic_search": {"r²SCAN": [{"eV_higher": 0.04, "net_spin_moment_mu_B": 1, "new_bonds_angstrom": {"O189–O226": 1.35}}, {"eV_higher": 0.63, "net_spin_moment_mu_B": 1, "new_bonds_angstrom": {"Hf11–O226": 2.21, "Hf22–O216": 2.34, "Hf37–O186": 2.43, "O181–O226": 1.34}, "broken_bonds_angstrom": {"Hf18–O181": 3.17, "Hf30–O84": 2.86, "Hf37–O184": 3.19}}]}}, {"charge": "0", "formation_energy_eV": {"HSE06": 1.08, "HISS": 1.06, "r²SCAN": 0.89}, "in_HSE06": {"net_spin_moment_mu_B": 0, "atoms": [{"atom": "O226", "bonds_angstrom": {"Hf8": 2.072, "Hf9": 2.09, "Hf11": 2.146}, "bond_angles_degrees": [117.0, 117.3, 123.6], "iao_charge": -0.8}, {"atom": "Hf2", "bonds_angstrom": {"O103": 2.028, "O97": 2.034, "O108": 2.06, "O120": 2.1, "O89": 2.136, "O211": 2.148}, "iao_charge": 1.53, "iao_charge_in_the_clean_stack": 1.54}, {"atom": "O105", "bonds_angstrom": {"Hf31": 2.055, "Hf39": 2.175, "Hf29": 2.217}, "bond_angles_degrees": [106.7, 110.9, 141.8], "iao_charge": -0.79, "iao_charge_in_the_clean_stack": -0.77}, {"atom": "Hf8", "bonds_angstrom": {"O193": 1.992, "O226": 2.072, "O91": 2.104, "O220": 2.109, "O100": 2.117, "O69": 2.118}, "iao_charge": 1.54, "iao_charge_in_the_clean_stack": 1.52}, {"atom": "O163", "bonds_angstrom": {"O194": 1.451, "Hf11": 2.227, "Hf17": 2.246}, "bond_angles_degrees": [65.7, 74.0, 119.6], "iao_charge": -0.43, "iao_charge_in_the_clean_stack": -0.76}, {"atom": "Hf9", "bonds_angstrom": {"O160": 1.988, "O56": 2.03, "O184": 2.074, "O226": 2.09, "O113": 2.129, "O100": 2.794}, "iao_charge": 1.59, "iao_charge_in_the_clean_stack": 1.58}, {"atom": "O204", "bonds_angstrom": {"Hf13": 2.056, "Hf12": 2.062, "Hf11": 2.188}, "bond_angles_degrees": [93.1, 130.8, 134.5], "iao_charge": -0.77, "iao_charge_in_the_clean_stack": -0.78}, {"atom": "Hf11", "bonds_angstrom": {"O181": 2.006, "O84": 2.066, "O226": 2.146, "O65": 2.164, "O204": 2.188, "O163": 2.227, "O194": 2.299}, "iao_charge": 1.59, "iao_charge_in_the_clean_stack": 1.6}], "new_bonds_angstrom": {"Hf8–O226": 2.07, "Hf9–O100": 2.79, "Hf9–O226": 2.09, "Hf11–O226": 2.15, "Hf14–O50": 2.33, "Hf17–O163": 2.25, "Hf39–O105": 2.18, "O163–O194": 1.45}, "broken_bonds_angstrom": {"Hf2–O105": 2.94, "Hf8–O163": 3.4, "Hf9–O163": 4.23, "Hf9–O204": 3.06, "Hf11–O69": 3.22, "Hf20–O50": 2.84, "Hf28–O89": 3.3}, "largest_move_of_a_host_atom_angstrom": {"within 5 Å": 2.99, "beyond": 0.7}, "included_correction_for_periodic_images_eV": 0.0, "near_atoms_angstrom": {"O226": [0.0, 0.0, 0.0], "Hf8": [-0.28, -0.64, 1.95], "Hf9": [1.93, 0.6, -0.53], "Hf11": [-1.38, -0.41, -1.6], "O56": [2.25, -1.37, -0.85], "O163": [-0.97, -2.46, -0.84], "O100": [1.75, -0.09, 2.17], "O181": [-1.8, 1.55, -1.54], "O69": [-2.32, -0.9, 1.44], "O194": [0.01, -2.22, -1.88], "O220": [0.83, -2.4, 1.6], "O204": [0.25, -0.01, -3.01], "O184": [1.32, 2.32, -1.51], "O193": [-1.04, 0.95, 2.88], "Hf17": [1.12, -3.05, -0.29], "O119": [-2.88, 2.08, 0.99], "O84": [-3.43, -0.35, -1.39], "O113": [2.9, 0.44, -2.41], "O160": [3.58, 1.34, 0.3], "O91": [-1.07, -2.07, 3.28], "Hf13": [1.41, 1.63, -3.45], "O65": [-2.02, -1.32, -3.45], "Hf12": [-0.12, -1.73, -4.09], "Hf29": [3.41, -1.63, -2.63], "O211": [2.01, -4.38, -1.67], "O97": [4.31, -2.82, -1.24], "Hf39": [-4.14, -1.71, -3.32], "O108": [3.34, 4.46, -1.12], "Hf2": [4.12, -4.76, -1.8], "O105": [4.98, -2.72, -3.74], "O89": [3.37, -4.78, -3.8], "O120": [5.5, -4.99, -0.23], "O103": [-5.39, 5.44, -2.93], "Hf31": [5.3, -4.45, -4.81]}}, "change of HSE06's formation energy in a cell of twice the area, eV": -0.17, "higher_forms_without_the_electronic_search": {"HSE06": [{"eV_higher": 0.04, "net_spin_moment_mu_B": 0, "new_bonds_angstrom": {"Hf6–O79": 2.26, "Hf8–O226": 2.1, "Hf9–O100": 2.23, "Hf9–O226": 2.37, "Hf11–O226": 2.1, "Hf14–O50": 2.19, "Hf17–O163": 2.28, "Hf17–O226": 2.51, "Hf20–O80": 2.75, "Hf20–O163": 2.25, "Hf38–O73": 2.59, "Hf38–O103": 2.4, "Hf39–O105": 2.33, "O106–O163": 1.43}, "broken_bonds_angstrom": {"Hf5–O170": 2.9, "Hf7–O184": 3.07, "Hf8–O163": 2.91, "Hf9–O163": 4.8, "Hf9–O204": 3.38, "Hf11–O69": 3.58, "Hf11–O163": 3.1, "Hf17–O78": 3.24, "Hf20–O50": 3.28, "Hf28–O89": 3.16, "Hf35–O43": 2.96, "Hf38–O109": 3.22}}], "r²SCAN": [{"eV_higher": 0.06, "net_spin_moment_mu_B": 0, "new_bonds_angstrom": {"Hf6–O79": 2.27, "Hf8–O226": 2.1, "Hf9–O100": 2.23, "Hf9–O226": 2.36, "Hf11–O226": 2.09, "Hf14–O50": 2.19, "Hf17–O163": 2.28, "Hf17–O226": 2.54, "Hf20–O80": 2.74, "Hf20–O163": 2.25, "Hf38–O73": 2.55, "Hf38–O103": 2.39, "Hf39–O105": 2.34, "O106–O163": 1.47}, "broken_bonds_angstrom": {"Hf5–O170": 2.84, "Hf7–O184": 3.03, "Hf8–O163": 2.89, "Hf9–O163": 4.78, "Hf9–O204": 3.37, "Hf11–O69": 3.56, "Hf11–O163": 3.07, "Hf17–O78": 3.21, "Hf20–O50": 3.28, "Hf28–O89": 3.15, "Hf35–O43": 2.96, "Hf38–O109": 3.23}}, {"eV_higher": 0.2, "net_spin_moment_mu_B": 0, "new_bonds_angstrom": {"Hf9–O226": 2.13, "Hf39–O105": 2.62, "O224–O226": 1.47}, "broken_bonds_angstrom": {"Hf28–O89": 2.93}}, {"eV_higher": 0.36, "net_spin_moment_mu_B": 0, "new_bonds_angstrom": {"Hf8–O226": 2.16, "Hf9–O226": 2.21, "Hf11–O226": 2.23, "Hf14–O50": 2.31, "Hf39–O105": 2.18, "O163–O226": 1.5}, "broken_bonds_angstrom": {"Hf9–O204": 3.14, "Hf11–O69": 3.32, "Hf11–O163": 3.3, "Hf20–O50": 2.9, "Hf28–O89": 3.22}}, {"eV_higher": 0.4, "net_spin_moment_mu_B": 0, "new_bonds_angstrom": {"Hf8–O226": 2.14, "Hf9–O226": 2.16, "Hf14–O100": 2.45, "Hf39–O105": 2.21, "O100–O226": 1.44}, "broken_bonds_angstrom": {"Hf8–O100": 2.85, "Hf9–O204": 2.86, "Hf10–O220": 3.0, "Hf11–O69": 3.11, "Hf28–O89": 3.23}}, {"eV_higher": 0.87, "net_spin_moment_mu_B": 0, "new_bonds_angstrom": {"Hf33–O226": 2.04, "O189–O226": 1.44}}, {"eV_higher": 1.27, "net_spin_moment_mu_B": 0, "new_bonds_angstrom": {"Hf37–O226": 2.06, "Hf39–O105": 2.56, "O189–O226": 1.45}, "broken_bonds_angstrom": {"Hf28–O89": 2.98}}]}}, {"charge": "−1", "formation_energy_eV": {"HSE06": 3.4, "HISS": 4.0, "r²SCAN": 2.26}, "in_HSE06": {"net_spin_moment_mu_B": 1, "atoms": [{"atom": "O226", "bonds_angstrom": {"Hf9": 2.103, "Hf11": 2.234, "Hf8": 2.253}, "bond_angles_degrees": [111.0, 111.9, 119.8], "iao_charge": -0.61}, {"atom": "O163", "bonds_angstrom": {"Hf8": 2.072, "Hf11": 2.102, "Hf17": 2.152}, "bond_angles_degrees": [107.4, 109.0, 124.8], "iao_charge": -0.57, "iao_charge_in_the_clean_stack": -0.76}, {"atom": "Hf9", "bonds_angstrom": {"O160": 1.997, "O184": 2.041, "O56": 2.058, "O226": 2.103, "O113": 2.149, "O100": 2.587}, "iao_charge": 1.59, "iao_charge_in_the_clean_stack": 1.58}, {"atom": "O204", "bonds_angstrom": {"Hf13": 2.031, "Hf12": 2.075, "Hf11": 2.181}, "bond_angles_degrees": [90.5, 134.1, 134.2], "iao_charge": -0.78, "iao_charge_in_the_clean_stack": -0.78}, {"atom": "Hf11", "bonds_angstrom": {"O181": 2.034, "O84": 2.056, "O163": 2.102, "O204": 2.181, "O226": 2.234, "O65": 2.238, "O194": 2.24}, "iao_charge": 1.59, "iao_charge_in_the_clean_stack": 1.6}, {"atom": "O69", "bonds_angstrom": {"Hf34": 1.997, "Hf20": 2.013, "Hf8": 2.214}, "bond_angles_degrees": [101.2, 101.4, 131.2], "iao_charge": -0.74, "iao_charge_in_the_clean_stack": -0.83}, {"atom": "Hf17", "bonds_angstrom": {"O194": 2.001, "O219": 2.013, "O56": 2.043, "O220": 2.112, "O163": 2.152, "O211": 2.221}, "iao_charge": 1.56, "iao_charge_in_the_clean_stack": 1.56}, {"atom": "O78", "bonds_angstrom": {"Hf3": 1.959, "Hf25": 2.0}, "bond_angles_degrees": [108.6], "iao_charge": -0.76, "iao_charge_in_the_clean_stack": -0.78}], "new_bonds_angstrom": {"Hf8–O226": 2.25, "Hf9–O100": 2.59, "Hf9–O226": 2.1, "Hf11–O226": 2.23, "Hf14–O50": 2.19, "Hf17–O163": 2.15, "Hf39–O105": 2.43}, "broken_bonds_angstrom": {"Hf9–O163": 3.62, "Hf9–O204": 3.2, "Hf11–O69": 3.56, "Hf17–O78": 3.02, "Hf20–O50": 3.25, "Hf28–O89": 3.09, "Hf35–O43": 2.99}, "largest_move_of_a_host_atom_angstrom": {"within 5 Å": 1.88, "beyond": 0.85}, "hirshfeld_spins": {"O226": 0.49, "O163": 0.43}, "hyperfine_couplings_MHz": [{"atom": "O226", "isotope": "O-17", "isotropic": -57.8, "principal_values": [-229.5, 27.9, 28.3]}, {"atom": "O163", "isotope": "O-17", "isotropic": -42.5, "principal_values": [-197.8, 35.1, 35.2]}, {"atom": "O106", "isotope": "O-17", "isotropic": -13.3, "principal_values": [-23.1, -8.4, -8.4]}, {"atom": "O184", "isotope": "O-17", "isotropic": -4.2, "principal_values": [-11.8, -0.6, -0.3]}], "localised_orbitals": [{"eV": 2.82, "spin": "down", "filling": 0.0, "share_on_the_near_atoms": 0.94, "largest_shares": {"O226": 0.44, "O163": 0.37}}], "included_correction_for_periodic_images_eV": 0.0, "near_atoms_angstrom": {"O226": [-0.03, 0.41, 0.0], "O163": [-0.82, -1.49, 0.11], "Hf8": [-0.35, -0.67, 1.95], "Hf11": [-1.38, -0.39, -1.59], "Hf9": [2.01, 0.7, -0.42], "O56": [2.07, -1.32, -0.83], "O100": [1.7, -0.02, 2.05], "O181": [-1.82, 1.6, -1.6], "Hf17": [0.77, -2.84, -0.43], "O204": [0.24, 0.0, -2.99], "O220": [0.91, -2.42, 1.63], "O194": [-0.28, -2.28, -2.04], "O184": [1.38, 2.33, -1.47], "O69": [-2.54, -0.87, 1.74], "O193": [-1.09, 0.98, 2.88], "O84": [-3.42, -0.33, -1.32], "O119": [-2.86, 2.13, 1.0], "O113": [2.95, 0.46, -2.33], "O160": [3.65, 1.56, 0.33], "Hf13": [1.4, 1.62, -3.39], "Hf34": [-3.17, 0.86, 2.52], "Hf25": [2.84, -2.0, 2.26], "O65": [-2.14, -1.23, -3.53], "Hf12": [-0.19, -1.76, -4.01], "Hf20": [-2.83, -2.77, 2.33], "O219": [0.38, -4.69, 0.24], "O211": [2.01, -4.16, -1.71], "O78": [3.16, -3.67, 1.22], "Hf3": [4.95, -4.35, 1.65]}}, "higher_forms_without_the_electronic_search": {"HSE06": [{"eV_higher": 0.06, "net_spin_moment_mu_B": 1, "new_bonds_angstrom": {"Hf8–O226": 2.11, "Hf9–O226": 2.0, "Hf11–O226": 2.16, "Hf14–O50": 2.16}, "broken_bonds_angstrom": {"Hf9–O163": 4.23, "Hf10–O220": 2.98, "Hf11–O69": 3.54, "Hf20–O50": 3.36}}], "r²SCAN": [{"eV_higher": 0.1, "net_spin_moment_mu_B": 1, "new_bonds_angstrom": {"Hf8–O226": 2.11, "Hf9–O226": 2.0, "Hf11–O226": 2.16, "Hf14–O50": 2.16}, "broken_bonds_angstrom": {"Hf9–O163": 4.23, "Hf10–O220": 2.93, "Hf11–O69": 3.53, "Hf20–O50": 3.37}}]}}, {"charge": "−2", "formation_energy_eV": {"HSE06": 4.67, "HISS": 5.71, "r²SCAN": 2.86}, "in_HSE06": {"net_spin_moment_mu_B": 0, "atoms": [{"atom": "O226", "bonds_angstrom": {"Hf9": 1.974, "Hf8": 2.163, "Hf11": 2.201}, "bond_angles_degrees": [102.1, 113.6, 118.7], "iao_charge": -0.77}, {"atom": "Hf9", "bonds_angstrom": {"O226": 1.974, "O160": 2.002, "O56": 2.08, "O184": 2.08, "O113": 2.155}, "iao_charge": 1.56, "iao_charge_in_the_clean_stack": 1.58}, {"atom": "O163", "bonds_angstrom": {"Hf11": 2.046, "Hf8": 2.051, "Hf17": 2.07}, "bond_angles_degrees": [106.1, 107.8, 111.9], "iao_charge": -0.72, "iao_charge_in_the_clean_stack": -0.76}, {"atom": "O204", "bonds_angstrom": {"Hf13": 2.04, "Hf12": 2.106, "Hf11": 2.181}, "bond_angles_degrees": [91.1, 129.3, 136.4], "iao_charge": -0.78, "iao_charge_in_the_clean_stack": -0.78}, {"atom": "Hf11", "bonds_angstrom": {"O163": 2.046, "O181": 2.062, "O84": 2.133, "O204": 2.181, "O226": 2.201, "O194": 2.22, "O65": 2.342}, "iao_charge": 1.58, "iao_charge_in_the_clean_stack": 1.6}, {"atom": "O69", "bonds_angstrom": {"Hf34": 1.984, "Hf20": 2.02, "Hf8": 2.253}, "bond_angles_degrees": [100.3, 101.3, 129.5], "iao_charge": -0.74, "iao_charge_in_the_clean_stack": -0.83}, {"atom": "Hf17", "bonds_angstrom": {"O194": 2.009, "O219": 2.013, "O163": 2.07, "O56": 2.081, "O220": 2.091, "O211": 2.298}, "iao_charge": 1.55, "iao_charge_in_the_clean_stack": 1.56}, {"atom": "O78", "bonds_angstrom": {"Hf3": 1.954, "Hf25": 2.021}, "bond_angles_degrees": [108.3], "iao_charge": -0.77, "iao_charge_in_the_clean_stack": -0.78}], "new_bonds_angstrom": {"Hf8–O226": 2.16, "Hf9–O226": 1.97, "Hf11–O226": 2.2, "Hf14–O50": 2.2, "Hf17–O163": 2.07}, "broken_bonds_angstrom": {"Hf9–O163": 3.77, "Hf9–O204": 2.93, "Hf11–O69": 3.43, "Hf17–O78": 3.01, "Hf20–O50": 3.21, "Hf35–O43": 2.96}, "largest_move_of_a_host_atom_angstrom": {"within 5 Å": 2.09, "beyond": 0.78}, "included_correction_for_periodic_images_eV": 0.01, "near_atoms_angstrom": {"O226": [0.06, 0.52, 0.06], "O163": [-0.87, -1.7, 0.11], "Hf11": [-1.24, -0.42, -1.44], "Hf8": [-0.32, -0.69, 1.81], "Hf9": [1.93, 0.75, -0.54], "O56": [2.06, -1.31, -0.84], "O100": [1.69, -0.14, 2.21], "O181": [-1.81, 1.56, -1.55], "O204": [0.33, 0.02, -2.89], "Hf17": [0.76, -2.87, -0.41], "O194": [-0.22, -2.29, -2.06], "O220": [0.92, -2.47, 1.64], "O69": [-2.57, -0.88, 1.68], "O193": [-1.08, 0.92, 2.9], "O184": [1.39, 2.46, -1.59], "O84": [-3.37, -0.4, -1.36], "O119": [-2.89, 2.06, 0.99], "O113": [2.95, 0.47, -2.42], "O160": [3.58, 1.5, 0.32], "Hf13": [1.39, 1.67, -3.47], "Hf34": [-3.15, 0.82, 2.54], "Hf25": [2.83, -2.03, 2.3], "O65": [-2.04, -1.14, -3.52], "Hf12": [-0.13, -1.72, -3.99], "Hf20": [-2.81, -2.78, 2.31], "O219": [0.36, -4.75, 0.2], "O211": [2.02, -4.22, -1.77], "O78": [3.14, -3.71, 1.23], "Hf3": [4.92, -4.4, 1.66]}}, "change of HSE06's formation energy in a cell of twice the area, eV": 0.13, "higher_forms_without_the_electronic_search": {"r²SCAN": [{"eV_higher": 0.33, "net_spin_moment_mu_B": 0, "new_bonds_angstrom": {"Hf1–O226": 2.29, "Hf9–O100": 2.37, "Hf9–O224": 2.17, "Hf9–O226": 2.0, "Hf22–O216": 2.6, "Hf23–O226": 2.09, "Hf35–O120": 2.69}, "broken_bonds_angstrom": {"Hf9–O56": 3.63, "Hf9–O113": 3.91, "Hf9–O204": 3.96, "Hf11–O69": 3.0, "Hf35–O43": 3.02}}, {"eV_higher": 0.44, "net_spin_moment_mu_B": 0, "new_bonds_angstrom": {"Hf1–O226": 2.3, "Hf6–O79": 2.32, "Hf9–O100": 2.19, "Hf9–O189": 2.55, "Hf9–O224": 2.25, "Hf9–O226": 2.14, "Hf14–O50": 2.22, "Hf20–O80": 2.68, "Hf22–O216": 2.65, "Hf23–O226": 2.2, "Hf33–O226": 2.19, "Hf37–O186": 2.6}, "broken_bonds_angstrom": {"Hf1–O79": 3.06, "Hf9–O56": 3.93, "Hf9–O113": 4.09, "Hf9–O204": 4.03, "Hf10–O220": 3.04, "Hf11–O69": 3.4, "Hf17–O78": 2.89, "Hf20–O50": 3.27, "Hf31–O85": 2.91, "Hf33–O106": 3.08, "Hf33–O195": 3.03, "Hf35–O43": 3.05, "Hf37–O184": 3.17}}, {"eV_higher": 0.77, "net_spin_moment_mu_B": 0, "new_bonds_angstrom": {"Hf8–O226": 2.16, "Hf9–O226": 1.96, "Hf14–O50": 2.31, "Hf19–O226": 2.44}, "broken_bonds_angstrom": {"Hf9–O204": 3.17, "Hf10–O220": 3.2, "Hf11–O69": 3.37, "Hf17–O78": 2.85, "Hf20–O50": 3.04, "Hf35–O43": 3.04}}]}}], "to_add_to_HSE06's_formation_energies_eV": {"with O from amorphous HfO₂ that is in equilibrium with the element Hf": 5.2}, "agreement_of_the_functionals": {"formation_energies_of_one_sign": "3 of 5"}, "run_times": ["r²SCAN relaxation in our DFT code, 21 runs (225 to 226 atoms): 100 to 631 s each on 16 vCPUs (AMD EPYC, AMD EPYC 9755, Intel Xeon).", "search of the defect's forms with the learned potential PET-MAD, 2 runs (226 atoms): 725 to 826 s each on 16 vCPUs (AMD EPYC).", "r²SCAN single point with a search for lower states in our DFT code, 4 runs (225 to 226 atoms): 203 to 872 s each on 16 vCPUs (AMD EPYC, Intel Xeon).", "r²SCAN rough single points on the proposed forms in our DFT code, 7 runs (226 atoms): 112 to 186 s each on 16 vCPUs (AMD EPYC).", "r²SCAN relaxation in our DFT code, 3 runs (226 atoms): 17 to 25 s each on one H100.", "r²SCAN relaxation in our DFT code, 13 runs (226 atoms): 15 to 40 s each on one H200.", "relaxations with a learned potential, and not DFT, 10 runs (226 atoms): 10 to 25 s each on one shared H100.", "r²SCAN single point with a search for lower states in our DFT code, 3 runs (226 atoms): 14 to 18 s each on one H200.", "r²SCAN single point with a search for lower states in our DFT code (226 atoms): 16 s on one H100.", "HSE06 relaxation in our DFT code, 5 runs (225 to 226 atoms): 527 to 739 s each on 16 vCPUs (AMD EPYC).", "HSE06 single point with a search for lower states in our DFT code (225 atoms): 48 s on one H200.", "HSE06 relaxation in our DFT code, 5 runs (226 atoms): 920 to 2,051 s each on 32 vCPUs (AMD EPYC, Intel Xeon).", "HSE06 single point with a search for lower states in our DFT code, 9 runs (226 atoms): 1,137 to 6,157 s each on 32 vCPUs (AMD EPYC, AMD EPYC 9755, Intel Xeon).", "HISS single point with a search for lower states in our DFT code, 5 runs (226 atoms): 1,053 to 3,996 s each on 32 vCPUs (AMD EPYC, Intel Xeon).", "HISS single point with a search for lower states in our DFT code (225 atoms): 75 s on one H200.", "TASK single point with a search for lower states in our DFT code, 6 runs (225 to 226 atoms): 191 to 363 s each on 16 vCPUs (AMD EPYC, Intel Xeon).", "HSE06 relaxation in our DFT code, 6 runs (450 to 451 atoms): 43 to 187 s each on one H100."]}